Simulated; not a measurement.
{"formula": "Ni3Rh3Ga", "space_group": "R-3", "property": "orbital make-up of the electronic states", "method": {"name": "r²SCAN, with Löwdin's projections of the states", "program": "our DFT code", "known_error": "In our tests on 61 crystals, our DFT code and VASP agreed within 0.05 eV on a centre and 1 point on a share nine times in ten, but another choice of orbitals often changes a share by 10 to 60% of itself, and typically moves a centre by 0.1 eV, or by 0.3 for an early metal's d and 0.7 for a metal's p."}, "notes": ["Our DFT code projects the states on free atoms' orbitals, made orthogonal by Löwdin's method, and our own script averages over energy, so counts and shares are approximate.", "A shell's centre is the mean energy of the middle 80% of its filled states, over all its element's atoms, and its marks are the means around their 10% and 90% points. Its count includes its share of the bonds, so a formally empty shell has one too.", "Energies are from the Fermi level, and states are counted down to −12 eV, or −17 for Ga 4s and Ga 4p. A shell may have gaps between its marks, so its centre is a mean and needn't be a level. Weight in a distant band can pull a mark far out, and the centre too.", "Densities of states are of both spins, and are converged to about 5%, except beside narrow peaks and in dips. Those at the Fermi level are averaged over about 0.1 eV, so beside a steep edge they take in its tail.", "The rest of the states lies in shells that aren't named, such as most elements' outer s, or in no orbital, as between the atoms. Most metals' empty p shells aren't projected on, so their neighbours' counts and shares take in part of that weight.", "The remaining notes are on the crystal's structure and ground state.", "r²SCAN can give a metal moments that are too large, or that the real one lacks, and can choose the wrong order."], "values": {"filled_shells": {"Ni 3d": {"electrons_per_atom": 8.7, "centre_eV": -2.19, "lower_mark_eV": -4.2, "upper_mark_eV": -0.7}, "Rh 4d": {"electrons_per_atom": 8.3, "centre_eV": -2.89, "lower_mark_eV": -5.2, "upper_mark_eV": -0.6}, "Ga 4s": {"electrons_per_atom": 1.2, "centre_eV": -7.61, "lower_mark_eV": -9.1, "upper_mark_eV": -2.7}, "Ga 4p": {"electrons_per_atom": 2.4, "centre_eV": -4.12, "lower_mark_eV": -6.3, "upper_mark_eV": -1.3}}, "states_at_the_fermi_level_per_eV_per_atom": 0.96, "mean_states_per_eV_per_atom_in_ranges_from_the_fermi_level": {"−1.5 to 0 eV": 1.48, "−0.3 to 0 eV": 0.92, "0 to 0.3 eV": 0.98, "0 to 1.5 eV": 0.66}, "shares_at_the_fermi_level_percent": {"Ni 3d": 46, "Rh 4d": 45, "Ga 4p": 3, "Ga 4s": 1, "the rest": 5}, "states_at_the_fermi_level_per_eV_per_atom_of_its_element": {"Ni 3d": 1.03, "Rh 4d": 1.01, "Ga 4s": 0.053, "Ga 4p": 0.19}}, "structure": {"cell": {"a": 6.871, "c": 12.868}, "sites": [["Ni", "18f", 0.0418, 0.2285, 0.4194], ["Rh", "18f", 0.0466, 0.2483, 0.918], ["Ga", "6c", 0, 0, 0.2516]], "relaxed_in": "r²SCAN", "starting_structure": "a calculated one from the Alexandria database"}, "ground_state": {"method": "r²SCAN", "program": "our DFT code", "energy_above_hull_meV_per_atom": 95, "magnetic_order": "ferromagnetic"}, "notes_on_the_results": {"notes": ["Within 1.5 eV of the Fermi level the density of states, per eV and atom and averaged over about 0.1 eV, is highest (1.97) at −0.85 eV. Within 1.5 eV of the Fermi level it is lowest (0.34) at the upper end of that range."]}, "run_times": {"this_property": ["Our DFT code, r²SCAN single point with density of states (14 atoms, 7×7×7 k-mesh, 12×12×12 k-mesh for the density of states, spin-polarised): 3.7 min on 16 vCPUs (Intel Xeon)."]}}